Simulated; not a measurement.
{"material": "amorphous InGaZnO₄", "defect": "Si in place of O", "method": "These results are calculated by density functional theory, in the hybrid HSE06 unless a key names another functional. The film is modelled by 6 periodic cells, with no surface, which were chosen from 8 for a low energy and a wide gap. First the learned potential PET-MAD-S 1.6 quenched them from the melt at about 60 K/ps, with springs to keep hot anions from pairing. r²SCAN then aged each by keeping whichever of over 100 local disturbances lowered it, and r²SCAN+rVV10 relaxed it to zero stress. Plain r²SCAN then relaxed its atoms once more. Each site is a random O atom of a cell. The film only relaxes about the defect, and isn't melted or annealed with it, so an impurity that was there during growth may be bonded otherwise. Our plane-wave PAW DFT code relaxed each charge at fixed volume and spin, first in r²SCAN (500 eV) from distorted starts and from the neighbouring charges' structures, and then in HSE06 (450 eV) from the best of those, at the k-point (¼, ¼, ¼), with Γ too for the band edges. Spin–orbit coupling and zero-point motion are left out. Charged cells have Kumagai and Oba's correction, and vertical levels that of Gake et al., both in our own code, with the film's dielectric constants from perturbation theory in r²SCAN, at Γ in one to three of its cells.", "known_error": "In our tests, mostly on vacancies, H and main-group guests in oxides and nitrides, a site's thermodynamic level in HSE06 moved by 0.05 eV in VASP at the same structures (root mean square), by 0.2 in a cell four times as large, and by 0.2 with 60% more starts, which moved a mean of six sites by 0.1. Most hardly moved, and a few by 1 eV or more. Those starts moved HSE06's vertical levels by 0.4 eV, and formation energies in both HSE06 and r²SCAN by 0.2, apart from two sites in Si₃N₄. Where we compared them, HSE06's gaps of such cells lay from about 1.5 eV under measured ones (SiO₂ and AlN) to about 1 over (Nb₂O₅), so whether a level near an edge is in a real film's gap isn't settled.", "check_against_measurements": "In HSE06, eleven vertical levels in amorphous oxides were 0.9 eV from measured absorption, photoemission and detrapping energies (root mean square), which misses our bar of 0.6, though an absorption also has the attraction that these leave out. The error in a change was 1.2 eV, against 2.1 for predicting none. HSE06's thermodynamic levels in two silicate glasses failed against redox potentials in melts: under 80% of pairs were in order, and changes were worse than predicting none. A melt compensates each charge and these cells don't, and the errors follow the defect's charge, by about 1 eV for each unit.", "definitions": "A level is the Fermi level at which two relaxed charges are equal in energy, whatever barrier lies between them. A vertical level keeps the atoms of its first charge, and has no attraction between electron and hole. Each method's edges are its own highest filled and lowest empty levels of the same cell with nothing added. They can be tail states, and they and the film's own traps can lie on the miscoordinated atoms that a fast quench leaves. U is the level at which a charge gains an electron less that at which it loses one. It is given only at sites where every carrier is on or beside the defect, so its mean needn't be the difference of the mean levels. A carrier counts as spread if under about half of it lies in a sphere of 15 atoms' volume. So small a cell can't hold a shallow, hydrogen-like state. A state with no unpaired electron is spin-restricted. Each method has its own state of each charge, which is the lowest that it found, except that one with a spread carrier has to be 0.7 eV lower to count, and one with a carrier trapped elsewhere 0.5 eV. Charges that weren't tried can be lower, as the film itself can trap further carriers. A bond is any contact within 0.45 Å of the covalent radii's sum that no third atom bridges at over 80°. Formation energies have the Fermi level at the method's own valence edge, and exchange atoms with Si and O₂ molecules. They leave out what the glass itself gained, where undoing the defect shows a gain. An atom's spin or share is that in its Voronoi cell.", "charges_tried": ["+2", "+1", "0", "−1", "−2"], "site": "5 of 6", "place_angstrom": [4.34, 11.2, 1.99], "bonds_of_the_O_that_was_there_in_r2scan": "Ga at 1.83, Zn at 1.90, Zn at 1.97 Å", "the_host_cells_atoms_by_number_of_bonds_in_r2scan": {"Ga": {"4": 8, "5": 6, "6": 1}, "In": {"5": 9, "6": 6}, "O": {"3": 26, "4": 33, "5": 1}, "Zn": {"4": 9, "5": 6}}, "structure_before_relaxing_made_from_the_r2scan_host": {"lattice_angstrom": [[10.6, -0.059, 0.395], [-0.066, 11.175, 0.141], [0.393, 0.138, 10.858]], "positions_angstrom": {"Ga1": [1.38, 1.58, 4.5], "Ga2": [7.53, 7.0, 7.79], "Ga3": [9.62, 3.79, 11.62], "Ga4": [6.83, 8.03, 1.94], "Ga5": [9.24, 5.79, 5.77], "Ga6": [1.79, 3.6, 10.09], "Ga7": [7.7, 9.01, 9.91], "Ga8": [8.9, 9.95, 2.84], "Ga9": [10.63, 9.94, 10.48], "Ga10": [6.16, 10.02, 4.34], "Ga11": [10.18, 0.3, 7.82], "Ga12": [4.55, 5.73, 8.02], "Ga13": [0.6, 0.94, 1.08], "Ga14": [3.79, 7.86, 2.95], "Ga15": [2.96, 10.73, 3.1], "In16": [4.74, 8.88, 8.29], "In17": [4.04, 1.18, 6.01], "In18": [5.61, 6.95, 5.17], "In19": [6.97, 5.19, 2.85], "In20": [2.23, 6.42, 6.03], "In21": [8.05, 1.34, 9.71], "In22": [6.56, 4.03, 5.97], "In23": [4.73, 2.64, 8.94], "In24": [10.04, 5.07, 8.82], "In25": [2.7, 0.05, 8.93], "In26": [8.59, 1.82, 3.44], "In27": [10.65, 8.45, 7.77], "In28": [0.81, 7.82, 3.64], "In29": [9.82, 7.12, 0.9], "In30": [0.23, 4.5, 3.02], "O31": [0.6, 2.84, 11.37], "O32": [8.21, 6.08, 9.19], "O33": [2.21, 4.14, 2.46], "O34": [0.51, 6.43, 2.05], "O35": [2.48, 11.25, 4.87], "O36": [0.88, 3.6, 8.49], "O37": [1.32, 8.24, 10.39], "O38": [10.33, 5.34, 10.89], "O39": [8.12, 6.76, 2.06], "O40": [5.58, 7.15, 3.04], "O41": [2.74, 2.77, 5.14], "O42": [0.54, 1.57, 6.31], "O43": [2.83, 6.67, 3.99], "O44": [5.39, 4.55, 9.18], "O45": [3.86, 10.44, 7.25], "O46": [8.47, 1.33, 7.61], "O47": [1.84, 1.09, 2.49], "O48": [6.68, 8.7, 5.5], "O49": [3.15, 2.37, 10.46], "O50": [8.86, 3.96, 2.55], "O51": [7.97, 11.05, 4.67], "O52": [1.2, -0.35, -0.07], "O53": [6.78, 8.56, 8.34], "O54": [3.13, 1.77, 7.86], "O55": [9.65, 8.81, 4.06], "O56": [5.58, 0.54, 4.77], "O57": [8.51, 3.34, 10.25], "O58": [6.19, 5.92, 7.02], "O59": [2.16, 9.14, 2.52], "O60": [5.65, 2.38, 6.96], "O61": [4.06, 10.01, 10.06], "O62": [4.07, 7.58, 6.56], "O63": [4.29, 9.35, 4.07], "O64": [10.51, 2.56, 4.36], "O65": [3.48, 7.29, 1.2], "O66": [7.12, 10.67, 10.28], "O67": [7.86, 2.65, 5.19], "O68": [10.95, 5.73, 5.14], "O69": [5.98, 4.92, 0.96], "O70": [9.68, 0.44, 2.34], "O71": [9.35, 9.18, 1.2], "O72": [1.4, 8.38, 5.66], "O73": [4.21, 7.08, 9.25], "O74": [0.95, 6.62, 7.83], "O75": [9.0, 7.33, 6.73], "O76": [7.11, 1.85, 1.99], "O77": [5.32, 4.84, 4.45], "O78": [6.61, 8.07, 11.09], "O79": [1.01, 10.21, 8.31], "O80": [9.51, 10.02, 7.08], "O81": [9.87, 11.61, 9.85], "O82": [7.02, 9.69, 2.68], "O83": [9.47, 8.56, 9.65], "O84": [2.6, 5.19, 10.42], "O85": [4.55, 2.83, 2.53], "O86": [6.02, 1.85, 10.33], "O87": [9.13, 4.42, 7.02], "O88": [7.72, 5.6, 4.8], "O89": [3.25, 4.88, 7.04], "Zn90": [2.38, 8.95, 0.52], "Zn91": [7.26, 0.97, 6.08], "Zn92": [7.14, 4.77, 10.0], "Zn93": [3.66, 4.05, 3.83], "Zn94": [3.07, 9.4, 5.75], "Zn95": [8.57, 9.28, 5.63], "Zn96": [1.99, 3.18, 6.99], "Zn97": [5.28, 6.62, 10.97], "Zn98": [5.12, -0.26, 0.12], "Zn99": [5.55, 1.21, 2.92], "Zn100": [2.28, 5.76, 1.36], "Zn101": [5.82, 2.95, 1.01], "Zn102": [2.97, 2.49, 1.53], "Zn103": [9.54, 2.65, 6.36], "Zn104": [2.14, 6.77, 9.43], "Si105": [4.34, 11.2, 1.99]}}, "gap_in_hse06_ev": 2.5, "gap_in_r2scan_ev": 1.34, "levels": [{"charges": "+2/+1", "above_valence_edge_in_hse06_ev": 3.04, "below_conduction_edge_in_hse06_ev": -0.54, "notes_on_hse06": ["Here it lies above the conduction edge, so charge +1 is at best metastable.", "Here a carrier lies mainly on the film's atoms beyond the defect's first neighbours at charge +1, in a trap that the film has anyway or that the defect made."]}, {"charges": "+1/0", "above_valence_edge_in_hse06_ev": 2.35, "below_conduction_edge_in_hse06_ev": 0.15, "notes_on_hse06": ["Here neither charge is the lowest anywhere in the gap.", "Here a carrier lies mainly on the film's atoms beyond the defect's first neighbours at charge +1 and 0, in a trap that the film has anyway or that the defect made."]}, {"charges": "0/−1", "above_valence_edge_in_hse06_ev": null, "below_conduction_edge_in_hse06_ev": null, "notes_on_hse06": ["Here there is no value, as a carrier is spread over the cell at charge −1."]}, {"charges": "−1/−2", "above_valence_edge_in_hse06_ev": null, "below_conduction_edge_in_hse06_ev": null, "notes_on_hse06": ["Here there is no value, as a carrier is spread over the cell at charge −1 and −2."]}, {"charges": "+2/0", "above_valence_edge_in_hse06_ev": 2.7, "below_conduction_edge_in_hse06_ev": -0.2, "above_valence_edge_in_r2scan_ev": 1.84, "notes_on_hse06": ["Here it lies above the conduction edge, so charge 0 is at best metastable.", "Here a carrier lies mainly on the film's atoms beyond the defect's first neighbours at charge 0, in a trap that the film has anyway or that the defect made."]}], "states_in_hse06": [{"charge": "+2", "unpaired_electrons": 0, "carriers": "on or beside the defect", "lowest_of_the_charges_tried_at_fermi_levels": "throughout the gap", "formation_energy_in_r2scan_ev": 0.1, "correction_included_in_hse06_ev": 0.66, "bonds_of_the_added_Si": "O at 1.69, O at 1.75, Ga at 2.29, Zn at 2.34 Å", "new_bonds_between_anions": ["O56–Si105 at 1.75 Å", "O85–Si105 at 1.69 Å"], "other_minima": [{"uncorrected_energy_over_this_in_hse06_ev": 0.32, "unpaired_electrons": 0, "carriers": "some spread over the cell"}, {"uncorrected_energy_over_this_in_hse06_ev": 0.45, "unpaired_electrons": 0, "carriers": "some trapped elsewhere in the film"}], "unpaired_electrons_tried_in_either_method": [0, 2], "starts": {"HSE06": 3, "r²SCAN": 10}, "largest_force_ev_per_angstrom": 0.013, "relaxed_positions_of_atoms_that_moved_over_0.15_angstrom": {"Ga4": [6.8, 7.86, 2.02], "Ga6": [1.8, 3.57, 9.93], "Ga8": [8.83, 9.96, 2.66], "Ga11": [10.33, 0.37, 7.91], "Ga12": [4.56, 5.79, 7.85], "Ga13": [0.25, 0.92, 0.97], "Ga14": [3.74, 7.69, 3.01], "Ga15": [2.43, 10.75, 3.05], "In17": [3.9, 1.01, 5.92], "In18": [5.6, 7.27, 5.17], "In19": [7.0, 4.98, 2.79], "In22": [6.54, 4.1, 6.14], "In23": [4.8, 2.49, 8.74], "In24": [10.05, 5.23, 8.76], "In25": [2.66, 0.23, 9.22], "In26": [8.55, 1.98, 3.55], "In28": [0.59, 7.86, 3.66], "O35": [2.23, 11.17, 4.9], "O40": [5.6, 6.88, 3.09], "O43": [3.03, 6.35, 4.13], "O44": [5.64, 4.33, 8.51], "O45": [4.07, 10.35, 6.99], "O46": [8.61, 1.4, 7.73], "O47": [1.36, 1.09, 2.51], "O48": [6.73, 8.91, 5.59], "O49": [3.1, 2.26, 10.33], "O50": [9.1, 3.98, 2.53], "O51": [7.68, 11.29, 4.8], "O52": [1.16, -0.42, 0.11], "O55": [9.65, 9.13, 4.05], "O56": [5.18, 0.49, 3.86], "O57": [8.41, 3.29, 10.46], "O58": [6.19, 6.12, 6.85], "O59": [2.08, 8.96, 2.64], "O60": [5.61, 2.04, 6.7], "O63": [4.42, 9.0, 4.17], "O64": [10.43, 2.64, 4.49], "O66": [7.32, 10.66, 10.34], "O67": [7.85, 2.75, 5.35], "O69": [5.8, 4.84, 0.78], "O70": [9.21, 0.58, 2.13], "O76": [6.89, 2.8, 2.49], "O77": [5.3, 4.21, 4.39], "O80": [9.66, 10.15, 7.05], "O81": [10.03, 11.63, 9.95], "O82": [7.02, 9.54, 2.74], "O85": [4.33, 2.05, 2.06], "O86": [6.08, 1.8, 10.18], "Zn91": [7.32, 1.06, 6.32], "Zn93": [3.4, 4.38, 4.08], "Zn95": [8.58, 9.52, 5.65], "Zn98": [5.33, -0.38, 0.17], "Zn99": [5.49, 2.44, 3.76], "Zn101": [5.77, 2.85, 0.86], "Zn102": [2.54, 2.48, 1.48], "Zn103": [9.56, 2.76, 6.48], "Si105": [4.45, 11.56, 2.37]}}, {"charge": "+1", "unpaired_electrons": 1, "carriers": "some trapped elsewhere in the film", "correction_included_in_hse06_ev": 0.32, "bonds_of_the_added_Si": "O at 1.60, O at 1.65, Zn at 2.39, Ga at 2.41 Å", "new_bonds_between_anions": ["O56–Si105 at 1.60 Å", "O85–Si105 at 1.65 Å"], "shortest_new_or_shortened_unbridged_contacts_between_the_films_cations": ["In17–Zn99 at 2.63 Å"], "atoms_with_most_spin": [{"atom": "Si105", "spin": 0.29}, {"atom": "Zn98", "spin": 0.18, "from_the_added_atom_angstrom": 2.4, "bonds": "O at 1.89, O at 1.96, O at 2.09, Si at 2.39 Å"}, {"atom": "Ga15", "spin": 0.17, "from_the_added_atom_angstrom": 2.4, "bonds": "O at 1.83, O at 1.84, O at 1.84, Si at 2.41 Å"}], "trapped_pairs": [{"what": "a pair of electrons", "mainly_on": [{"atom": "In17", "share": 0.27, "from_the_added_atom_angstrom": 4.1, "bonds": "O at 2.12, O at 2.25, O at 2.30, Zn at 2.63 Å"}, {"atom": "Zn99", "share": 0.12, "from_the_added_atom_angstrom": 2.8, "bonds": "O at 1.96, O at 2.04, O at 2.07, O at 2.17, In at 2.63 Å"}, {"atom": "O60", "share": 0.1, "from_the_added_atom_angstrom": 5.8, "bonds": "Zn at 2.09, In at 2.12, In at 2.15, In at 2.30 Å"}]}], "other_minima": [{"uncorrected_energy_over_this_in_hse06_ev": -0.19, "unpaired_electrons": 1, "carriers": "some spread over the cell"}], "unpaired_electrons_tried_in_either_method": [1, 3], "starts": {"HSE06": 3, "r²SCAN": 17}, "largest_force_ev_per_angstrom": 0.025, "relaxed_positions_of_atoms_that_moved_over_0.15_angstrom": {"Ga1": [1.28, 1.6, 4.79], "Ga4": [6.81, 7.74, 2.0], "Ga6": [1.76, 3.64, 9.92], "Ga8": [8.87, 9.9, 2.63], "Ga9": [10.76, 9.7, 10.42], "Ga11": [10.26, 0.31, 7.98], "Ga13": [0.13, 0.83, 0.58], "Ga14": [3.76, 7.71, 3.03], "Ga15": [2.19, 10.78, 2.88], "In17": [4.34, 1.21, 6.03], "In18": [5.69, 7.14, 5.2], "In19": [6.95, 4.88, 2.86], "In21": [8.12, 1.3, 9.85], "In24": [10.08, 5.24, 8.73], "In27": [10.62, 8.5, 7.62], "In28": [0.63, 7.82, 3.65], "In29": [9.84, 6.98, 0.97], "In30": [0.31, 4.42, 3.15], "O31": [0.55, 2.81, 11.12], "O35": [2.05, 11.16, 4.68], "O36": [0.85, 3.73, 8.36], "O39": [8.12, 6.49, 2.05], "O40": [5.57, 6.9, 3.12], "O41": [2.54, 2.92, 5.1], "O42": [0.57, 1.62, 6.53], "O43": [2.96, 6.37, 4.08], "O46": [8.63, 1.37, 7.84], "O47": [1.29, 1.02, 2.1], "O48": [6.68, 8.87, 5.59], "O49": [3.08, 2.38, 10.3], "O50": [9.12, 3.9, 2.59], "O51": [7.62, 11.25, 4.86], "O52": [1.25, -0.49, -0.14], "O54": [3.27, 1.77, 7.78], "O55": [9.68, 9.1, 4.06], "O56": [5.52, 0.28, 3.19], "O57": [8.3, 3.25, 10.61], "O59": [2.05, 8.97, 2.55], "O60": [5.93, 2.38, 7.22], "O63": [4.36, 9.05, 4.19], "O66": [7.28, 10.6, 10.36], "O67": [7.95, 2.7, 5.35], "O69": [5.8, 4.84, 0.97], "O70": [9.19, 0.5, 2.05], "O71": [9.41, 9.03, 1.14], "O76": [6.85, 2.73, 2.63], "O77": [5.3, 4.21, 4.36], "O81": [10.01, 11.62, 10.12], "O82": [7.1, 9.38, 2.74], "O85": [4.25, 2.02, 2.02], "Zn91": [7.34, 1.09, 6.38], "Zn93": [3.4, 4.37, 4.03], "Zn94": [2.99, 9.59, 5.57], "Zn95": [8.53, 9.53, 5.61], "Zn98": [5.17, -0.4, -0.12], "Zn99": [5.4, 2.24, 3.85], "Zn102": [2.45, 2.46, 1.41], "Zn103": [9.59, 2.72, 6.53], "Si105": [4.37, 11.55, 2.16]}}, {"charge": "0", "unpaired_electrons": 0, "carriers": "some trapped elsewhere in the film", "formation_energy_in_r2scan_ev": 3.78, "bonds_of_the_added_Si": "O at 1.64, O at 1.70, Zn at 2.27, Ga at 2.31 Å", "new_bonds_between_anions": ["O56–Si105 at 1.64 Å", "O85–Si105 at 1.70 Å"], "shortest_new_or_shortened_unbridged_contacts_between_the_films_cations": ["In17–Zn99 at 2.68 Å"], "trapped_pairs": [{"what": "a pair of electrons", "mainly_on": [{"atom": "In17", "share": 0.22, "from_the_added_atom_angstrom": 4.1, "bonds": "O at 2.15, O at 2.24, O at 2.31, Zn at 2.68 Å"}]}], "other_minima": [{"uncorrected_energy_over_this_in_hse06_ev": 0.56, "unpaired_electrons": 0, "carriers": "on or beside the defect"}], "unpaired_electrons_tried_in_either_method": [0, 2], "starts": {"HSE06": 4, "r²SCAN": 19}, "largest_force_ev_per_angstrom": 0.028, "relaxed_positions_of_atoms_that_moved_over_0.15_angstrom": {"Ga1": [1.27, 1.59, 4.72], "Ga4": [6.82, 7.78, 2.02], "Ga8": [8.88, 9.92, 2.68], "Ga9": [10.74, 9.79, 10.45], "Ga11": [10.26, 0.32, 7.96], "Ga13": [0.25, 0.88, 0.82], "Ga14": [3.73, 7.74, 3.04], "Ga15": [2.41, 10.81, 2.99], "In17": [4.32, 1.19, 6.03], "In18": [5.57, 7.23, 5.21], "In19": [6.97, 4.92, 2.85], "In28": [0.64, 7.85, 3.67], "In30": [0.31, 4.45, 3.14], "O31": [0.59, 2.81, 11.18], "O35": [2.04, 11.13, 4.78], "O39": [8.13, 6.54, 2.04], "O40": [5.58, 6.92, 3.13], "O41": [2.53, 2.92, 5.08], "O42": [0.58, 1.61, 6.5], "O43": [3.02, 6.38, 4.14], "O46": [8.63, 1.4, 7.77], "O47": [1.36, 1.08, 2.31], "O48": [6.69, 8.89, 5.61], "O50": [9.13, 3.93, 2.58], "O51": [7.69, 11.25, 4.88], "O55": [9.67, 9.09, 4.1], "O56": [5.59, 0.32, 3.26], "O57": [8.41, 3.3, 10.51], "O59": [2.08, 8.98, 2.62], "O60": [5.9, 2.42, 7.18], "O62": [4.06, 7.5, 6.71], "O63": [4.38, 9.03, 4.26], "O64": [10.44, 2.53, 4.5], "O66": [7.22, 10.62, 10.12], "O67": [7.91, 2.71, 5.34], "O69": [5.83, 4.86, 0.95], "O70": [9.24, 0.52, 2.1], "O76": [6.88, 2.77, 2.6], "O77": [5.3, 4.2, 4.33], "O81": [9.96, 11.58, 10.02], "O82": [7.11, 9.41, 2.76], "O85": [4.32, 2.01, 2.03], "Zn91": [7.31, 1.11, 6.37], "Zn93": [3.4, 4.38, 4.05], "Zn94": [2.97, 9.57, 5.66], "Zn95": [8.55, 9.52, 5.66], "Zn98": [5.24, -0.41, -0.01], "Zn99": [5.4, 2.25, 3.82], "Zn102": [2.54, 2.47, 1.47], "Zn103": [9.59, 2.72, 6.5], "Si105": [4.45, 11.5, 2.16]}}, {"charge": "−1", "unpaired_electrons": 1, "carriers": "some spread over the cell", "bonds_of_the_added_Si": "O at 1.64, O at 1.70, Zn at 2.28, Ga at 2.31 Å", "new_bonds_between_anions": ["O56–Si105 at 1.64 Å", "O85–Si105 at 1.70 Å"], "shortest_new_or_shortened_unbridged_contacts_between_the_films_cations": ["In17–Zn99 at 2.64 Å"], "atoms_with_most_spin": [{"atom": "In17", "spin": 0.03, "from_the_added_atom_angstrom": 4.1, "bonds": "O at 2.15, O at 2.23, O at 2.33, Zn at 2.64 Å"}], "unpaired_electrons_tried_in_either_method": [1], "starts": {"HSE06": 2, "r²SCAN": 17}, "largest_force_ev_per_angstrom": 0.013, "relaxed_positions_of_atoms_that_moved_over_0.15_angstrom": {"Ga1": [1.25, 1.59, 4.72], "Ga4": [6.81, 7.77, 2.01], "Ga8": [8.88, 9.92, 2.68], "Ga9": [10.74, 9.79, 10.45], "Ga11": [10.26, 0.33, 7.96], "Ga13": [0.23, 0.88, 0.81], "Ga14": [3.73, 7.75, 3.04], "Ga15": [2.41, 10.82, 3.0], "In17": [4.29, 1.19, 6.0], "In18": [5.61, 7.21, 5.2], "In19": [6.95, 4.91, 2.85], "In28": [0.64, 7.84, 3.67], "In30": [0.31, 4.44, 3.16], "O31": [0.58, 2.81, 11.18], "O35": [2.04, 11.14, 4.79], "O39": [8.12, 6.53, 2.03], "O40": [5.56, 6.93, 3.12], "O41": [2.47, 2.96, 5.07], "O42": [0.56, 1.62, 6.5], "O43": [2.98, 6.39, 4.11], "O46": [8.63, 1.41, 7.78], "O47": [1.35, 1.08, 2.3], "O48": [6.68, 8.89, 5.61], "O50": [9.11, 3.93, 2.59], "O51": [7.67, 11.25, 4.9], "O55": [9.67, 9.11, 4.11], "O56": [5.63, 0.32, 3.2], "O57": [8.4, 3.3, 10.52], "O59": [2.08, 8.99, 2.61], "O60": [5.9, 2.38, 7.19], "O63": [4.37, 9.05, 4.24], "O64": [10.41, 2.51, 4.49], "O66": [7.22, 10.63, 10.15], "O67": [7.89, 2.73, 5.34], "O69": [5.81, 4.86, 0.95], "O70": [9.22, 0.52, 2.1], "O76": [6.85, 2.77, 2.6], "O77": [5.28, 4.21, 4.32], "O81": [9.96, 11.59, 10.03], "O82": [7.12, 9.39, 2.77], "O85": [4.3, 2.01, 2.02], "Zn91": [7.31, 1.12, 6.38], "Zn93": [3.38, 4.39, 4.04], "Zn94": [2.97, 9.56, 5.65], "Zn95": [8.53, 9.52, 5.66], "Zn98": [5.21, -0.41, -0.03], "Zn99": [5.37, 2.24, 3.83], "Zn102": [2.52, 2.47, 1.46], "Zn103": [9.57, 2.74, 6.49], "Si105": [4.44, 11.5, 2.15]}}, {"charge": "−2", "unpaired_electrons": 0, "carriers": "some spread over the cell", "bonds_of_the_added_Si": "O at 1.63, O at 1.70, Zn at 2.28, Ga at 2.31 Å", "new_bonds_between_anions": ["O56–Si105 at 1.63 Å", "O85–Si105 at 1.70 Å"], "shortest_new_or_shortened_unbridged_contacts_between_the_films_cations": ["In17–Zn99 at 2.62 Å"], "other_minima": [{"uncorrected_energy_over_this_in_hse06_ev": 0.26, "unpaired_electrons": 0}], "unpaired_electrons_tried_in_either_method": [0], "starts": {"HSE06": 2, "r²SCAN": 10}, "largest_force_ev_per_angstrom": 0.023, "relaxed_positions_of_atoms_that_moved_over_0.15_angstrom": {"Ga1": [1.24, 1.59, 4.72], "Ga4": [6.81, 7.77, 2.0], "Ga8": [8.88, 9.92, 2.67], "Ga9": [10.74, 9.78, 10.44], "Ga11": [10.26, 0.33, 7.96], "Ga13": [0.22, 0.87, 0.78], "Ga15": [2.4, 10.82, 2.99], "In17": [4.29, 1.18, 5.99], "In18": [5.64, 7.18, 5.2], "In19": [6.94, 4.91, 2.85], "In24": [10.07, 5.22, 8.75], "In26": [8.5, 1.87, 3.55], "In28": [0.63, 7.84, 3.67], "In30": [0.3, 4.43, 3.17], "O31": [0.58, 2.81, 11.17], "O35": [2.03, 11.15, 4.79], "O39": [8.11, 6.52, 2.02], "O40": [5.55, 6.94, 3.11], "O41": [2.42, 3.0, 5.05], "O42": [0.56, 1.63, 6.5], "O43": [2.96, 6.4, 4.09], "O46": [8.63, 1.41, 7.79], "O47": [1.34, 1.07, 2.28], "O48": [6.67, 8.9, 5.6], "O49": [3.09, 2.36, 10.32], "O50": [9.1, 3.93, 2.59], "O51": [7.65, 11.25, 4.9], "O54": [3.24, 1.78, 7.76], "O55": [9.67, 9.12, 4.11], "O56": [5.65, 0.31, 3.15], "O57": [8.39, 3.3, 10.53], "O59": [2.07, 9.0, 2.6], "O60": [5.9, 2.35, 7.19], "O63": [4.37, 9.08, 4.22], "O64": [10.39, 2.49, 4.48], "O66": [7.23, 10.64, 10.18], "O67": [7.88, 2.73, 5.34], "O69": [5.8, 4.86, 0.95], "O70": [9.21, 0.52, 2.08], "O76": [6.84, 2.76, 2.61], "O77": [5.27, 4.22, 4.32], "O81": [9.97, 11.6, 10.04], "O82": [7.12, 9.38, 2.77], "O85": [4.29, 2.01, 2.01], "O88": [7.55, 5.64, 4.77], "Zn91": [7.31, 1.12, 6.38], "Zn93": [3.37, 4.41, 4.02], "Zn94": [2.98, 9.56, 5.64], "Zn95": [8.52, 9.52, 5.66], "Zn98": [5.2, -0.41, -0.04], "Zn99": [5.34, 2.23, 3.83], "Zn102": [2.5, 2.46, 1.45], "Zn103": [9.57, 2.75, 6.5], "Si105": [4.43, 11.5, 2.14]}}]}